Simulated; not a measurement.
{"formula": "RaPbBr4", "space_group": "P4/mmm", "property": "relaxed structure and formation energy", "method": {"name": "r²SCAN+rVV10", "program": "dft", "known_error": "On compounds with a large volume per atom in our tests, it missed measured formation enthalpies by 0.06 eV per atom and volumes by 1.7% on average."}, "notes": ["A learned potential took the relaxation's first steps, and DFT finished it. No distortion of lower symmetry was looked for, except any that an order of spins or orbitals brings, so the crystal may be unstable against one.", "The values with spin–orbit coupling rest on a further run, with no atom moved. All the others leave it out. In our tests on four compounds of Pb, formation energies lay 0.12 eV per atom below measured enthalpies on average without the coupling, and 0.03 below with it.", "The hull is built from a list of measured and predicted phases of these elements, in the same method. Most of those were relaxed by a learned potential and then loosely by DFT, which in a few left the potential's cell as it was.", "Without spin–orbit coupling, which lowers free atoms of Tl, Pb, Bi and Po, the cohesive energy is too high.", "The formation energy is relative to bcc Ra, fcc Pb and solid Br₂.", "Our list of phases has no other structure of this formula, so none was compared.", "Nearly all the compounds of Ra from which the hull is built are copies of like elements' compounds, so a missing competing phase is likelier than usual.", "Radium has no stable isotope, so this crystal is radioactive.", "Without spin–orbit coupling, the gap in r²SCAN+rVV10 of a halide of Tl or Pb is typically about 10% too narrow.", "With spin–orbit coupling a gap in r²SCAN+rVV10 is usually too narrow, so it needn't be nearer the real one than the gap without."], "structure": {"cell": {"a": 5.334, "c": 7.651}, "sites": [["Ra", "1a", 0, 0, 0], ["Pb", "1d", 0.5, 0.5, 0.5], ["Br", "4i", 0, 0.5, 0.2663]], "relaxed_in": "r²SCAN+rVV10", "before_relaxation": {"source": "a guess, made by putting other elements into another crystal's structure, with its cell estimated from like compounds, by learned potentials and a fit to DFT's volumes", "space_group": "P4/mmm", "cell": {"a": 5.378, "c": 7.723}, "sites": [["Ra", "1a", 0, 0, 0], ["Pb", "1d", 0.5, 0.5, 0.5], ["Br", "4i", 0, 0.5, 0.2714]]}}, "values": {"formation_energy_eV_per_atom": -1.729, "energy_above_hull_meV_per_atom": 54, "cohesive_energy_eV_per_atom": 3.51, "band_gap_eV": 2.94, "gap_is_direct": false, "least_direct_gap_eV": 3.07, "density_g_per_cm3": 5.74, "volume_Å3_per_atom": 36.29, "magnetic_order": "none", "formation_energy_with_spin_orbit_eV_per_atom": -1.674, "band_gap_with_spin_orbit_eV": 2.5, "least_direct_gap_with_spin_orbit_eV": 2.5, "dimensions_of_bonding": 3, "is_polar": false, "nearest_neighbours_Å": {"Pb–Br": 3.21, "Ra–Br": 3.36}, "neighbours": {"Ra": "8 Br at 3.36 Å [RaBr₈ cube]", "Pb": "8 Br at 3.21 Å [PbBr₈ cube]", "Br": "2 Pb at 3.21 Å and 2 Ra at 3.36 Å"}, "lowest_mixture_of_other_formulas": [{"formula": "PbBr2", "space_group": "Pnma", "share_of_atoms": 0.5, "formation_energy_eV_per_atom": -1.055, "structure_is_from": "the Materials Project"}, {"formula": "RaBr2", "space_group": "Pnma", "share_of_atoms": 0.5, "formation_energy_eV_per_atom": -2.511, "structure_is_by_analogy": true}], "energy_above_that_mixture_meV_per_atom": 54}, "notes_on_the_results": {"notes": ["Through its 8 Br, Ra shares edges with 4 Ra and 8 Pb. Through its 8 Br, Pb shares edges with 8 Ra and 4 Pb.", "The relaxed crystal is itself among the listed phases, one built by analogy with a form of BaPbBr₄.", "No moments survive from a start with parallel spins.", "The band gap is indirect, from M to Z. The least direct gap lies at Z."]}, "run_times": {"relaxation_and_ground_state": ["The learned potential PET-MAD, first guess at the structure, which DFT may not use (6 atoms): 10 s on 4 vCPUs (AMD EPYC).", "r²SCAN+rVV10 single point, 2 runs (6 atoms, 36 k-points): 11 s and 39 s (spin-polarised) on 4 vCPUs (Intel Xeon).", "r²SCAN+rVV10 relaxation (6 atoms, 36 k-points, 8 steps): 1.8 min on 4 vCPUs (Intel Xeon).", "r²SCAN+rVV10 relaxation (6 atoms, 245 k-points, 3 steps): 18 s on 16 vCPUs (Intel Xeon).", "r²SCAN+rVV10 single point with band energies, 2 runs (6 atoms, 36 k-points): 18 s (bands at 41 k-points) and 21 s (bands at 16 k-points) on 4 vCPUs (Intel Xeon).", "r²SCAN+rVV10+SOC single point with band energies (6 atoms, 36 k-points, bands at 10 k-points): 68 s on 4 vCPUs (Intel Xeon).", "r²SCAN+rVV10+SOC single point with band energies (6 atoms, 36 k-points, with a search for the band edges over many further k-points): 86 s on 16 vCPUs (Intel Xeon).", "Together these used 46 vCPU-minutes."]}}